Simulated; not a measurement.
{"formula": "Y3NiGa10", "space_group": "Pmmm", "property": "optical response and colour of a metal", "method": {"name": "r²SCAN", "program": "dft", "known_error": "In our tests on 21 metals, its reflectance near 633 nm missed the measured one by 4 percentage points in the median, but by 19 to 28 in copper, TiN and AuAl₂, and in an earlier test by 38 in VN."}, "notes": ["The spectrum is that of independent particles, without local fields or spin–orbit coupling. The free electrons' damping isn't calculated, but taken as 0.1 eV. The transitions between bands are smeared by 0.1 eV, and their lifetimes, which would smooth peaks and dips, are left out.", "A reflectance is a flat surface's at normal incidence, and the colour is that of its mirror reflection in daylight. They and ε are means over polarisations. The film is free-standing and has that mean ε, and the sunlight is AM1.5G. The sphere is far smaller than the wavelength, and a value for a range is a mean over photon energy.", "The lowest plasmon is taken as the first energy at which ε₁ rises through zero with an ε₂ under 2, or under 5 if that zero is sharp. The strongest peak of energy loss can lie far higher. Over 8 eV ε₁ often grazes zero, so the plasmon can be many eV wide, and another zero could have counted. Its energy hasn't been tested against measurement."], "values": {"unscreened_plasma_energy_of_free_electrons_eV": 3.77, "least_unscreened_plasma_energy_over_polarisations_eV": 2.36, "polarisation_of_plasmon_and_onset": "along a", "lowest_plasmon_eV": 14.49, "interband_onset_eV": null, "reflectance_percent": {"450 nm": 54, "550 nm": 57, "633 nm": 57, "650 nm": 57}, "permittivity_at_633_nm": {"ε1": 3.0, "ε2": 27}, "interband_ε2": {"0.5 eV": 37, "0.75 eV": 31, "1 eV": 37, "1.25 eV": 29, "1.5 eV": 29, "2 eV": 26, "3 eV": 20, "5 eV": 9.3}, "colour_CIELAB": {"L*": 80, "a*": 0, "b*": 2, "C*": 2}, "sunlight_absorbed_by_an_opaque_piece_percent": 42, "daylight_through_a_10_nm_film_percent": 18, "width_of_hyperbolic_range_eV": 0.0, "absorption_of_a_small_sphere_in_water_um2_per_um3": {"400 to 700 nm": 11, "700 to 1350 nm": 4.2}, "mean_interband_ε2_from_800_to_2500_nm": 32}, "structure": {"cell": {"a": 4.138, "b": 4.181, "c": 15.108}, "sites": [["Y", "1a", 0, 0, 0], ["Y", "2r", 0, 0.5, 0.2478], ["Ni", "1g", 0, 0.5, 0.5], ["Ga", "2q", 0, 0, 0.4144], ["Ga", "2s", 0.5, 0, 0.1563], ["Ga", "2s", 0.5, 0, 0.3136], ["Ga", "2t", 0.5, 0.5, 0.0796], ["Ga", "2t", 0.5, 0.5, 0.4135]], "relaxed_in": "r²SCAN", "starting_structure": "a calculated one, made by putting other elements into a structure from the Materials Project or the Crystallography Open Database and relaxing it with the learned potential PET-OMat"}, "ground_state": {"method": "r²SCAN", "program": "dft", "energy_above_hull_meV_per_atom": 0, "magnetic_order": "none"}, "notes_on_the_results": {"notes": ["The free electrons' plasma energy is 3.77 eV (4.3 along a, 4.3 along b and 2.4 along c). The plasmon is given for light polarised along a, where the crystal conducts best. That polarisation's ε₁ first rises through zero at 0.76 eV, but with an ε₂ of 22 that is too damped to count as a plasmon. The lowest zero that is sharp, or has little loss, is the plasmon at 14.49 eV.", "For light polarised along a, the ε₂ of the transitions between bands is already over 1 at 0.3 eV, the lowest energy that is looked at, so no onset is given. A clear window, in which it stays under 1 just above the plasmon, is looked for only where the plasmon lies under 5 eV.", "At 633 nm, depending on the polarisation, it reflects 54% along a, 57% along b and 59% along c, a contrast of 5 points.", "The absorption of a small sphere of it in water has no strong, clear peak between 0.5 and 5 eV, but rises to 56 μm² per μm³ by 5 eV. The sphere's plasmon needs ε₁ near −3.5 and a small ε₂.", "From 2.18 eV to 3.10 eV, ε₁ is negative for one polarisation and positive for another, and that is the widest of several such stretches. But to count as hyperbolic it has to be larger in size than ε₂ in both, and no such range is 0.05 eV wide. Within that stretch it comes nearest at 2.48 eV, where ε is 0.15 + 21i along a, −1.2 + 20i along b and 1.2 + 22i along c."]}, "run_times": {"this_property": ["r²SCAN single point with independent-particle optics (14 atoms, 224 k-points, 112-point k-mesh for the optics, 188 bands, k·p interpolation between the k-points): 2.8 min on 4 vCPUs (AMD EPYC)."]}}